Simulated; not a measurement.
{"formula": "VNiRhPt", "space_group": "I-4m2", "property": "altermagnetism and spin splitting", "method": {"name": "r²SCAN", "program": "dft", "known_error": "Its classing of a given order agreed with a second analysis for all 137 antiferromagnets in our tests, so it is as sure as the calculated order and structure."}, "notes": ["The values leave out spin–orbit coupling."], "caution": "The crystal's structure or ground state is in some doubt; see the notes after the results.", "values": {"is_altermagnet": false, "largest_spin_moment_within_a_sphere_μB": 0.55}, "structure": {"cell": {"a": 3.808, "c": 7.228}, "sites": [["V", "2a", 0, 0, 0], ["Ni", "2b", 0, 0, 0.5], ["Rh", "2c", 0, 0.5, 0.25], ["Pt", "2d", 0, 0.5, 0.75]], "relaxed_in": "r²SCAN", "starting_structure": "a calculated one from the Alexandria database"}, "ground_state": {"method": "r²SCAN", "program": "dft", "energy_above_hull_meV_per_atom": 5, "magnetic_order": "antiferromagnetic"}, "notes_on_the_results": {"notes": ["In the calculated order, spins are opposed in half of the Ni–V pairs at 2.69 Å and in none at 3.61 Å. The real crystal's pattern can be another.", "It isn't an altermagnet, since a translation takes one spin's atoms to the other's, which makes the two spins' bands the same at every k-point. None of the orders that were searched is one.", "The remaining notes are on the crystal's structure and ground state.", "DFT often gives a metal weak moments that the real one lacks, so this one's may not be real."]}}